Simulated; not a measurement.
{"formula": "ScCo6Sn6", "space_group": "P6/mmm", "property": "magnetic ground state among collinear orders", "method": {"name": "r²SCAN", "program": "dft", "known_error": "On metals of V to Ni other than oxides and halides in our tests, it told rightly whether a magnet has a net moment or is an antiferromagnet in 82 of 96, made strong magnets' net moments 14% too large on average, and gave moments to 13 of 22 that have no magnetic order. Its competing phases and elements may have used any of our builds. Put on one zero, their energies agreed within 0.13 meV per atom in nine of ten, but about one magnetic run in fifty ended in another state."}, "notes": ["The moments are spins alone, and a site's is that within a sphere whose radius is about 0.4 of its atom's shortest bond.", "The values with spin–orbit coupling rest on a further run, with no atom moved and the spins started along c. All the others leave it out.", "r²SCAN puts the magnetic metals Cr, Fe and Co too low in energy beside many of their compounds, so one that has been made can seem unstable, most of all where that element is among its competing phases. r²SCAN puts grey tin, the reference for Sn, about 0.1 eV per atom too far below white tin, the metal (against the real difference in Mehl et al., arXiv:2010.07168). So a metal's formation energy can be about 0.1 eV too high for each Sn atom, as our fit to measured intermetallics also finds, with a wide scatter. That changes its energy above the hull only where elemental Sn is a competing phase.", "Plain r²SCAN's moments in the antiferromagnetic metals that we tested were about right where the measured ones are large, but 1 to 2 μB too high where those are about 2 μB or less. Plain r²SCAN also gives moments, small or large, to many metals that have no magnetic order."], "caution": "Some of these results are doubtful; see the notes after them.", "values": {"magnetic_order": "antiferromagnetic", "kind_of_order_is_decided_in_this_method": true, "net_moment_μB_per_formula_unit": 0.0, "site_moments_μB": {"Sc": [0.23, -0.23], "Co": [1.38, -1.38]}, "with_spin_orbit": {"sizes_of_spin_moments_μB": {"Sc": 0.23, "Co": 1.38}}, "without_it_on_the_same_k_points": {"sizes_of_spin_moments_μB": {"Sc": 0.24, "Co": 1.38}}, "list_of_orders": [{"order": "spins opposed in none of the Co–Co pairs at 2.67 Å, all at 4.22 Å and all at 4.34 Å", "energy_meV_per_magnetic_atom": -26}, {"order": "the ground state's order (spins opposed in none of the Co–Co pairs at 2.67 Å, none at 4.22 Å and all at 4.34 Å)", "energy_meV_per_magnetic_atom": -25}, {"order": "spins opposed in 1/3 of the Co–Co pairs at 2.67 Å, 2/3 at 4.22 Å and 2/3 at 4.34 Å", "energy_meV_per_magnetic_atom": -13.1}, {"order": "spins opposed in 2/3 of the Co–Co pairs at 2.67 Å, all at 4.22 Å and all at 4.34 Å", "energy_meV_per_magnetic_atom": -13.1}, {"order": "parallel spins", "energy_meV_per_magnetic_atom": 0}]}, "structure": {"cell": {"a": 5.346, "c": 8.567}, "sites": [["Sc", "1a", 0, 0, 0], ["Co", "6i", 0.5, 0, 0.2477], ["Sn", "2c", "1/3", "2/3", 0], ["Sn", "2d", "1/3", "2/3", 0.5], ["Sn", "2e", 0, 0, 0.3313]], "relaxed_in": "r²SCAN", "starting_structure": "a guess, made by putting other elements into another crystal's structure, and relaxing or resizing it with learned potentials"}, "ground_state": {"method": "r²SCAN", "program": "dft", "energy_above_hull_meV_per_atom": 90}, "notes_on_the_results": {"notes": ["By their coarse meshes of k-points, the list's energies can be several meV off.", "Spins are parallel out to 4.24 Å, and opposed in all of the Co–Co pairs at 4.32 Å and in none at 4.63 Å. The spins form (001) layers 4.3 Å apart, two up and two down.", "This is the lowest state found from 14 collinear starts. The list's distances and energies, per Co, are from rougher runs with fewer k-points, on the structure relaxed from parallel spins. With the two compared states relaxed and with the full k-points, this state lies 26 meV per Co below parallel spins. The order that is lowest in the list ends 0.4 meV per Co above this one. The list leaves out further states, from −8.2 up."]}}